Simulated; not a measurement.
{"formula": "C13H10BrNO2", "space_group": "P-1", "property": "relaxed structure and formation energy", "method": {"name": "r²SCAN+rVV10", "program": "dft", "known_error": "On molecular and organic crystals with hydrogen in our tests, none with a Hubbard U, it put 14 formation energies 0.1 eV per atom below their measured enthalpies, and made volumes 5% too small, on average. Its competing phases and elements may have used any of our builds. Put on one zero, their energies agreed within 0.13 meV per atom in nine of ten, but about one magnetic run in fifty ended in another state."}, "notes": ["The hull is built from a list of measured and predicted phases of these elements, in the same method. Most of those were relaxed by a learned potential and then loosely by DFT, which in a few left the potential's cell as it was.", "The formation energy leaves out zero-point energy, which matters with so much hydrogen.", "The cohesive energy is relative to free atoms, and not to free molecules.", "An organic compound can lie far above the hull and still keep, since its bonds change only over high barriers.", "The groups are judged by their atoms' distances, and leave out bonds to metals.", "A label such as C1 counts that element's sites, in the structure's order.", "The formation energy is relative to graphite, H₂ molecules, O₂ molecules, N₂ molecules and solid Br₂.", "Our list of phases has no other structure of this formula, so none was compared.", "In a crystal of molecules, the gap in r²SCAN+rVV10 was typically 35 to 45% narrower than by G₀W₀ in our tests."], "structure": {"cell": {"a": 5.925, "b": 8.572, "c": 11.539, "alpha": 88.75, "beta": 82.79, "gamma": 72.68}, "sites": [["C", "2i", 0.0323, 0.0859, 0.1799], ["C", "2i", 0.0567, 0.9318, 0.2264], ["C", "2i", 0.0669, 0.7216, 0.5384], ["C", "2i", 0.0846, 0.5822, 0.6067], ["C", "2i", 0.1074, 0.5873, 0.2647], ["C", "2i", 0.1075, 0.1515, 0.7899], ["C", "2i", 0.1218, 0.439, 0.3279], ["C", "2i", 0.1557, 0.8446, 0.8836], ["C", "2i", 0.1515, 0.1595, 0.4606], ["C", "2i", 0.2982, 0.0773, 0.8522], ["C", "2i", 0.3219, 0.9245, 0.9003], ["C", "2i", 0.3412, 0.3174, 0.329], ["C", "2i", 0.3546, 0.1779, 0.3934], ["H", "2i", 0.1555, 0.152, 0.1957], ["H", "2i", 0.1961, 0.8794, 0.2808], ["H", "2i", 0.1603, 0.0513, 0.5123], ["H", "2i", 0.2737, 0.6039, 0.2212], ["H", "2i", 0.2685, 0.3797, 0.6602], ["H", "2i", 0.3999, 0.6484, 0.4781], ["H", "2i", 0.4278, 0.141, 0.8622], ["H", "2i", 0.4705, 0.8667, 0.9479], ["H", "2i", 0.4983, 0.3364, 0.2794], ["H", "2i", 0.4771, 0.9169, 0.607], ["O", "2i", 0.2598, 0.7409, 0.4705], ["O", "2i", 0.2989, 0.4705, 0.6064], ["N", "2i", 0.0952, 0.3029, 0.7398], ["Br", "2i", 0.1936, 0.6304, 0.9423]], "relaxed_in": "r²SCAN+rVV10", "before_relaxation": {"source": "a measured one from the Crystallography Open Database", "space_group": "P-1", "cell": {"a": 6.031, "b": 8.709, "c": 11.837, "alpha": 87.23, "beta": 81.94, "gamma": 71.19}, "sites": [["C", "2i", 0.0254, 0.0908, 0.1831], ["C", "2i", 0.0466, 0.9385, 0.2305], ["C", "2i", 0.0607, 0.7199, 0.5429], ["C", "2i", 0.0834, 0.5785, 0.6077], ["C", "2i", 0.0998, 0.5957, 0.2666], ["C", "2i", 0.1092, 0.1422, 0.7886], ["C", "2i", 0.1171, 0.4453, 0.3282], ["C", "2i", 0.1524, 0.8394, 0.8834], ["C", "2i", 0.1575, 0.1614, 0.455], ["C", "2i", 0.2901, 0.0681, 0.8542], ["C", "2i", 0.3105, 0.9167, 0.9028], ["C", "2i", 0.3369, 0.3243, 0.3282], ["C", "2i", 0.3562, 0.1829, 0.3898], ["H", "2i", 0.1317, 0.1463, 0.1962], ["H", "2i", 0.1683, 0.8893, 0.2763], ["H", "2i", 0.1718, 0.0648, 0.4984], ["H", "2i", 0.2392, 0.6128, 0.2283], ["H", "2i", 0.2928, 0.3876, 0.6464], ["H", "2i", 0.372, 0.6632, 0.4837], ["H", "2i", 0.3998, 0.1216, 0.8657], ["H", "2i", 0.4317, 0.867, 0.9487], ["H", "2i", 0.4737, 0.3397, 0.2854], ["H", "2i", 0.495, 0.8998, 0.6124], ["O", "2i", 0.2511, 0.7429, 0.4765], ["O", "2i", 0.3014, 0.4672, 0.6051], ["N", "2i", 0.1008, 0.2933, 0.7373], ["Br", "2i", 0.1862, 0.6281, 0.9441]]}}, "values": {"formation_energy_eV_per_atom": -0.127, "energy_above_hull_meV_per_atom": 267, "cohesive_energy_eV_per_atom": 5.15, "band_gap_eV": 2.31, "gap_is_direct": false, "least_direct_gap_eV": 2.33, "density_g_per_cm3": 1.75, "volume_Å3_per_atom": 10.28, "magnetic_order": "none", "covalent_groups_of_non_metals_per_formula_unit": {"C13H10BrNO2": 1}, "dimensions_of_bonding": 0, "is_polar": false, "nearest_neighbours_Å": {"H–O": 0.97, "C–H": 1.08, "C–N": 1.29, "C–O": 1.34, "C–C": 1.38, "C–Br": 1.9}, "neighbours": {"C1, C2, C9, C10, C11, C12 and C13": "1 H at 1.08 Å and 2 C at 1.38 to 1.40 Å (C–C–C 119 to 121°)", "C3 and C4": "1 O at 1.34 to 1.35 Å and 2 C at 1.39 to 1.41 Å", "C5": "1 H at 1.09 Å, 1 N at 1.29 Å and 1 C at 1.44 Å (N–C–C 121°)", "C6": "1 N at 1.39 Å and 2 C at 1.40 Å", "C7": "3 C (1 at 1.40, 1 at 1.41 and 1 at 1.44 Å)", "C8": "2 C at 1.39 Å (122° apart) and 1 Br at 1.90 Å", "H1, H2, H3, H4, H7, H8, H9 and H10": "1 C at 1.08 to 1.09 Å", "H5": "1 O at 1.03 Å, facing 1 N at 1.57 Å (O–H···N 151°)", "H6": "1 O at 0.97 Å, facing 1 O at 1.92 Å (O–H···O 141°)", "O1 and O2": "1 H at 0.97 to 1.03 Å and 1 C at 1.34 to 1.35 Å", "N": "2 C at 1.29 and 1.39 Å (121° apart)", "Br": "1 C at 1.90 Å"}, "lowest_mixture_of_other_formulas": [{"formula": "C", "share_of_atoms": 0.463}, {"formula": "H2O", "space_group": "R-3", "share_of_atoms": 0.222, "formation_energy_eV_per_atom": -1.067, "structure_is_from": "the Materials Project"}, {"formula": "NH4Br", "space_group": "P-43m", "share_of_atoms": 0.222, "formation_energy_eV_per_atom": -0.6, "structure_is_from": "the Materials Project"}, {"formula": "CH4", "space_group": "I-43m", "share_of_atoms": 0.093, "formation_energy_eV_per_atom": -0.258, "structure_is_from": "the Materials Project"}], "energy_above_that_mixture_meV_per_atom": 267}, "measured": ["Measured at 173 K: a = 6.031 Å, b = 8.709 Å, c = 11.837 Å, α = 87.23°, β = 81.94° and γ = 71.19° (Acta Crystallographica E, 2006; COD 2211095). The relaxed volume is 4.8% smaller. In the measured cell, the relaxed fractional coordinates put every atom but H within 0.12 Å of its measured place, and every H within 0.28 Å. A measured place of H is often rough, above all where it was found with X-rays, which hardly see H and put it too near the atom that it is bonded to."], "notes_on_the_results": {"notes": ["DFT reaches this structure both by itself and after a learned potential has taken the relaxation's first steps. No distortion of lower symmetry was looked for, except any that an order of spins or orbitals brings, so the crystal may be unstable against one.", "The strongest bonds, judged by their lengths, form separate C₁₃H₁₀O₂NBr groups, and the shortest contact between those is H–O at 1.92 Å. Between atoms other than H it is O–O at 2.75 Å.", "No moments survive from a start with parallel spins.", "The band gap is indirect, from the zone-boundary point k = (0, 0.5, 0) to the zone-boundary point k = (0.5, 0.5, 0). The least direct gap lies at the zone-boundary point k = (0, 0.5, 0). Here k is in the reciprocal axes of the conventional cell."]}, "run_times": {"relaxation_and_ground_state": ["The learned potential PET-MAD, first guess at the structure, which DFT may not use (54 atoms): 29 s on 4 vCPUs (AMD EPYC).", "r²SCAN+rVV10 single point, 2 runs (54 atoms, 18 k-points, spin-polarised): 14 to 16 s each on 16 vCPUs (Intel Xeon).", "r²SCAN+rVV10 relaxation, 4 runs (54 atoms): from 13 s (12 k-points, 14 steps) to 34 s (100 k-points, 2 steps) on 16 vCPUs, summing to 96 s.", "r²SCAN+rVV10 single point with band energies, 3 runs (54 atoms, 24 k-points): from 12 s (bands at 15 k-points) to 25 s (bands at 59 k-points) on 16 vCPUs (Intel Xeon), summing to 61 s.", "Together these used 52 vCPU-minutes."]}}